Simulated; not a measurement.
{"formula": "MgCuAg2", "space_group": "I-4m2", "property": "plasma frequency and Fermi velocity", "method": {"name": "r²SCAN", "program": "The DFT code and BoltzTraP2 26.3.1", "known_error": "In our tests on 28 metals, its plasma frequencies missed the measured ones by 13% in the median and were mostly too high, most of all in the magnets Fe and FeSn, at 1.7 and 2.6 times the measured."}, "notes": ["BoltzTraP2 interpolated the bands from 278 irreducible k-points. The sums over the Fermi surface are at 300 K, without spin–orbit coupling. The plasma frequency is Drude's, unscreened. All electrons are taken to have one mean free path λ, which isn't calculated. Correlations that make electrons heavier are left out."], "structure": {"cell": {"a": 3.962, "c": 8.14}, "sites": [["Mg", "2a", 0, 0, 0], ["Cu", "2c", 0, 0.5, 0.25], ["Ag", "2b", 0, 0, 0.5], ["Ag", "2d", 0, 0.5, 0.75]], "relaxed_in": "r²SCAN", "starting_structure": "a calculated one from the Alexandria database"}, "values": {"plasma_frequency_eV": 8.69, "rms_fermi_velocity_1e5_m_per_s": 12.9, "resistivity_times_mean_free_path_1e-16_ohm_m2": 8.53, "lowest_plasma_frequency_eV": 8.49, "highest_plasma_frequency_eV": 9.07, "resistivity_times_mean_free_path_along_best_axis_1e-16_ohm_m2": 7.76, "resistivity_times_mean_free_path_along_worst_axis_1e-16_ohm_m2": 8.97}, "ground_state": {"method": "r²SCAN", "program": "dft", "energy_above_hull_meV_per_atom": 68, "magnetic_order": "none"}, "notes_on_the_results": {"notes": ["The plasma frequency is 8.49 eV in the ab plane and 9.07 along c, with a root mean square of 8.69. On their own k-mesh, these sums have 0.28 states per eV and atom at the Fermi level.", "The resistivity times λ is 8.97 × 10⁻¹⁶ Ω m² in the ab plane and 7.76 along c, with a harmonic mean of 8.53."]}, "run_times": {"this_property": ["r²SCAN single point with band energies, 3 runs (4 atoms, 800 k-points): from 9 s (bands at 114 k-points) to 41 s (bands at 320 k-points) on 4 vCPUs (Intel Xeon), summing to 63 s.", "BoltzTraP2, band interpolation and Boltzmann transport, 2 runs (4 atoms, 3 bands): 7 s (114 irreducible k-points) and 9 s (278 irreducible k-points) on 4 vCPUs (Intel Xeon).", "Together these used 5.3 vCPU-minutes."]}}